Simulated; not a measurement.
{"formula": "Sr2Pd3BiSb4", "space_group": "P-4m2", "property": "Bader charges", "method": {"name": "r²SCAN+rVV10, with Bader's analysis of the density", "program": "our DFT code", "known_error": "In our tests on over 100 crystals, our DFT code's and VASP's mean charges of an element differed by 0.01 e in the median, and by about 0.3 e at most, in perchlorates, where our DFT code's match a calculation with all the electrons."}, "notes": ["Sites are numbered by element in the order of the structure's list, and are given only where an element's atoms differ by 0.05 e or more.", "A Bader charge is not an oxidation state: in a salt it's usually smaller, and in an alloy it also counts how the atoms share the space.", "Our own script averages the atoms' charges, and gives any maximum of the density on a bond between two like atoms of a non-metal or metalloid to those atoms.", "Electrons between the atoms, as in an electride, count as an atom's unless the density has a maximum there.", "The values leave out spin–orbit coupling."], "values": {"mean_charges_e": {"Sr": 1.43, "Pd": -0.65, "Bi": 0.31, "Sb": -0.31}, "charges_of_unlike_sites_e": {"Pd1": -0.45, "Pd2": -0.75, "Sb1": 0.0, "Sb2": 0.0, "Sb3": -0.62}, "mean_basin_volumes_Å3": {"Sr": 20.3, "Pd": 23.5, "Bi": 28.0, "Sb": 29.2}}, "structure": {"cell": {"a": 4.638, "c": 11.884}, "sites": [["Sr", "2g", 0, 0.5, 0.2676], ["Pd", "1a", 0, 0, 0], ["Pd", "2g", 0, 0.5, 0.6167], ["Bi", "1b", 0.5, 0.5, 0], ["Sb", "1c", 0.5, 0.5, 0.5], ["Sb", "1d", 0, 0, 0.5], ["Sb", "2g", 0, 0.5, 0.8381]], "relaxed_in": "r²SCAN+rVV10", "starting_structure": "a calculated one from the Alexandria database"}, "ground_state": {"method": "r²SCAN+rVV10", "program": "our DFT code", "energy_above_hull_meV_per_atom": 112, "magnetic_order": "none"}, "run_times": {"this_property": ["Our DFT code, r²SCAN+rVV10 single point with Bader charges (10 atoms, 384 k-points): 52 s on 4 vCPUs (Intel Xeon)."]}}